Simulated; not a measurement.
{"formula": "MgZnGa4", "space_group": "P-1", "property": "plasma frequency and Fermi velocity", "method": {"name": "r²SCAN", "program": "The DFT code and BoltzTraP2 26.3.1", "known_error": "In our tests on 28 metals, its plasma frequencies missed the measured ones by 13% in the median and were mostly too high, most of all in the magnets Fe and FeSn, at 1.7 and 2.6 times the measured."}, "notes": ["BoltzTraP2 interpolated the bands from 3782 irreducible k-points. The sums over the Fermi surface are at 300 K, without spin–orbit coupling. The plasma frequency is Drude's, unscreened. All electrons are taken to have one mean free path λ, which isn't calculated. Correlations that make electrons heavier are left out."], "caution": "The crystal's structure or ground state is in some doubt; see the notes after the results.", "values": {"plasma_frequency_eV": 4.9, "rms_fermi_velocity_1e5_m_per_s": 8.22, "resistivity_times_mean_free_path_1e-16_ohm_m2": 18.1, "lowest_plasma_frequency_eV": 4.14, "highest_plasma_frequency_eV": 5.65, "resistivity_times_mean_free_path_along_best_axis_1e-16_ohm_m2": 14.4, "resistivity_times_mean_free_path_along_worst_axis_1e-16_ohm_m2": 23.9}, "structure": {"cell": {"a": 4.46, "b": 6.333, "c": 8.106, "alpha": 98.3, "beta": 104.53, "gamma": 85.15}, "sites": [["Mg", "2i", 0.2416, 0.2527, 0.2053], ["Zn", "2i", 0.2133, 0.7503, 0.1416], ["Ga", "2i", 0.4004, 0.3425, 0.5715], ["Ga", "2i", 0.288, 1.0348, 0.859], ["Ga", "2i", 0.2669, 0.4727, 0.8633], ["Ga", "2i", 0.1378, 0.8072, 0.5576]], "relaxed_in": "r²SCAN", "starting_structure": "a calculated one from the Alexandria database"}, "ground_state": {"method": "r²SCAN", "program": "dft", "energy_above_hull_meV_per_atom": 80, "magnetic_order": "none"}, "notes_on_the_results": {"notes": ["The plasma frequency is 5.65 eV at 10° from [11−1], 4.79 at 27° from [1−10] and 4.14 at 12° from [111], with a root mean square of 4.90. On their own k-mesh, these sums have 0.25 states per eV and atom at the Fermi level.", "The resistivity times λ is 14.4 × 10⁻¹⁶ Ω m² at 16° from [11−1], 18.3 at 24° from [1−10] and 23.9 at 16° from [111], with a harmonic mean of 18.1.", "The remaining notes are on the crystal's structure and ground state.", "The crystal's relaxation moved far from the starting structure."]}, "run_times": {"this_property": ["r²SCAN single point with band energies, 8 runs (12 atoms, 216 k-points): from 13 s (bands at 320 k-points) to 55 s (bands at 1,405 k-points) on 16 vCPUs, summing to 4.2 min.", "BoltzTraP2, band interpolation and Boltzmann transport, 3 runs (12 atoms, 6 bands): from 7 s (181 irreducible k-points) to 15 s (1,405 irreducible k-points) on 4 vCPUs (AMD EPYC), summing to 33 s.", "BoltzTraP2, band interpolation and Boltzmann transport (12 atoms, 6 bands, 3,782 irreducible k-points): 32 s on 32 vCPUs (AMD EPYC).", "Together these used 86 vCPU-minutes."]}}